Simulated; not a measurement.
{"material": "amorphous Si₅₃Y₂₄Zr₂₃ oxynitride with 30% N", "nominal_atomic_percent": {"N": 18.61, "O": 43.43, "Si": 20.12, "Y": 9.11, "Zr": 8.73}, "how_its_cells_were_made": "The learned potential PET-MAD-S 1.6 cooled 6 melts of about 101 atoms (starting temperature 3900 to 4400 K) at 85 to 96 K/ps, with its pressure corrected to DFT's, to 45% of their starting temperature, and then to 300 K in a few ps. VASP, in r²SCAN+rVV10 without spin, then relaxed each glass's atoms and volume at 0 K. Springs kept the hot anions from pairing. So fast a quench leaves more disorder than a real glass has, and the composition may really crystallise or unmix.", "cell": "Number 5 of 6. One cell's values scatter about the glass's.", "atoms_in_the_cell": {"N": 19, "O": 43, "Si": 20, "Y": 9, "Zr": 9}, "structure": {"method": "A learned potential's quench, last relaxed in r²SCAN+rVV10 by our DFT code.", "cubic_cell_side_angstrom": 10.792, "positions_angstrom": {"N": [[9.48, 0.08, 10.21], [8.29, 1.55, 3.21], [10.5, 10.31, 5.89], [3.66, 4.87, 9.68], [3.29, 2.84, 0.9], [6.48, 4.6, 8.46], [1.06, 5.54, 3.83], [1.95, 7.49, 5.25], [6.87, 10.77, 1.48], [8.2, 10.77, 7.34], [3.3, 0.49, 9.56], [4.59, 8.31, 6.01], [8.45, 8.28, 6.78], [3.08, 8.53, 8.44], [0.86, 2.86, 2.59], [3.89, 6.71, 3.04], [7.97, 2.08, 8.93], [3.65, 9.08, 1.21], [3.25, 3.76, 3.47]], "O": [[1.27, 0.08, 8.07], [6.02, 0.11, 4.29], [1.08, 3.04, 8.55], [10.56, 10.61, 2.77], [4.96, 0.32, 7.07], [7.55, 2.47, 6.19], [0.86, 8.4, 1.52], [7.9, 5.76, 6.69], [0.49, 5.77, 8.64], [7.34, 4.67, 4.34], [6.04, 8.77, 8.18], [10.32, 8.98, 8.32], [5.18, 2.81, 5.0], [10.37, 3.54, 4.87], [2.35, 5.21, 6.8], [7.35, 6.23, 2.06], [4.27, 2.54, 8.32], [9.44, 6.75, 10.18], [2.33, 6.91, 10.78], [6.98, 3.74, 0.15], [1.56, 1.5, 5.67], [3.5, 9.35, 3.87], [2.53, 10.06, 6.02], [4.68, 6.54, 8.04], [0.84, 2.18, 0.07], [3.11, 1.09, 2.9], [9.35, 2.47, 0.71], [5.64, 2.07, 2.59], [9.84, 4.36, 2.31], [5.92, 6.52, 10.3], [7.54, 7.46, 4.62], [7.95, 8.76, 9.94], [5.73, 0.7, 9.7], [9.94, 2.1, 7.23], [10.43, 8.06, 3.77], [5.5, 4.53, 2.55], [9.17, 4.28, 9.28], [10.12, 6.42, 5.62], [5.03, 5.43, 5.29], [1.46, 9.4, 10.24], [5.78, 8.38, 2.83], [9.18, 8.97, 1.54], [0.33, 4.63, 0.22]], "Si": [[3.09, 8.68, 5.33], [9.48, 9.58, 7.02], [4.14, 8.37, 2.69], [10.51, 9.01, 2.51], [7.51, 3.65, 9.45], [4.58, 8.19, 7.7], [5.22, 5.44, 9.25], [0.51, 6.95, 4.59], [2.37, 10.0, 8.97], [4.6, 0.98, 8.51], [0.16, 4.19, 3.51], [1.17, 0.11, 6.43], [2.56, 2.55, 2.43], [6.74, 0.85, 3.02], [4.9, 3.32, 3.48], [8.56, 6.95, 5.78], [10.78, 3.24, 1.13], [2.24, 8.42, 0.59], [10.27, 5.39, 9.86], [8.35, 1.7, 7.3]], "Y": [[10.23, 1.36, 4.48], [4.44, 0.57, 0.93], [7.7, 3.92, 2.17], [3.89, 0.89, 5.04], [7.55, 7.0, 8.59], [7.04, 8.05, 1.08], [0.4, 4.17, 6.85], [6.56, 9.47, 5.93], [3.65, 5.18, 1.26]], "Zr": [[2.52, 6.31, 8.62], [3.05, 5.63, 4.75], [6.52, 4.21, 6.08], [6.1, 6.35, 3.64], [10.22, 1.92, 9.42], [7.49, 10.66, 9.32], [2.73, 2.81, 9.69], [10.09, 8.86, 10.23], [8.9, 0.47, 1.49]]}}, "density": {"method": "The volume that VASP's r²SCAN+rVV10 gave after the learned potential's quench.", "known_error": "It was 4% from the measured density (root mean square) in 45 oxide glasses and dense films.", "g_per_cm3": 4.14}, "thermal_conductivity": {"method": "Calculated by the harmonic theory of Allen and Feldman, in r²SCAN+rVV10 without spin, by our plane-wave PAW DFT code. That relaxed the cell's atoms again at its volume, to 0.003 eV/Å, and found its force constants by perturbation theory, at 500 eV and Γ. They were interpolated to 4×4×4 wavevectors, with the long-ranged forces of the Born charges. A mode's diffusivity sums its couplings to the others by the heat flux, and we gave that sum's delta function a Gaussian's standard deviation of 1.4 meV, which is four spacings of the lower half of the modes. The modes have Bose–Einstein statistics, and the structure is frozen at every temperature. Anharmonicity, the long free paths of sound waves, any electrons' heat and a film's interfaces are left out.", "known_error": "It usually reads low, and it failed its check on films. For about 55 bulk oxide glasses at room temperature, it gave a median 0.8 of the measured value, and 0.65 to 1.1 for eight in ten. About a quarter of those were measured as diffusivities, which we multiplied by our own heat capacities. For 19 oxide and nitride films the median was 0.8 too, but that range was 0.5 to 1.6, and it predicted the changes between one laboratory's films no better than assuming none. In–Zn and In–Ga–Zn oxides read 0.45 to 0.75, and no oxide of Hf or Zr could be checked. Other temperatures are nearly unchecked, and the cold values can be much lower still, as Si₃N₄'s was at 100 K.", "at_300_k_w_per_m_k": 0.824, "along_x_y_and_z_at_300_k_w_per_m_k": [0.861, 0.788, 0.825], "by_temperature_w_per_m_k": {"100 K": 0.393, "150 K": 0.558, "200 K": 0.676, "250 K": 0.761, "300 K": 0.824, "400 K": 0.907, "500 K": 0.956, "600 K": 0.986}}, "dielectric_response": {"method": "Perturbation theory in r²SCAN+rVV10 by our DFT code, on a shifted 2×2×2 mesh, with the ions' part from the harmonic modes at Γ. One soft mode can dominate that part in a cell.", "known_error": "These weren't themselves checked against measurements. In 356 oxide cells both constants were a median 2% above those of a method in VASP, whose static constant erred by about 25% against measured oxides. That one was 1.6 to 1.8 times too high for five of nine films with much La or Zr, and only 0.4 to 0.6 of the four highest measured constants, those of Nb₂O₅, SrTa₂O₆, LaLuO₃ and a bismuth borate.", "electronic_dielectric_constant": 3.93, "static_dielectric_constant": 14.8, "mean_born_charges_e": {"N": -2.55, "O": -2.16, "Si": 3.27, "Y": 3.84, "Zr": 4.6}}, "run_times": ["r²SCAN+rVV10 relaxation, perturbation theory with a field and Allen–Feldman sums in our DFT code (100 atoms): 468 s on 16 vCPUs (AMD EPYC)."]}